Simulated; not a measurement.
{"formula": "BaMnMo2O8", "space_group": "R-3", "property": "effective masses", "method": {"name": "r²SCAN+U without spin–orbit coupling or phonons, as the bare bands' conductivity masses, averaged over each edge's carriers at 300 K", "program": "The DFT code and BoltzTraP2 26.3.1"}, "notes": ["A carrier's mass is the harmonic mean over directions.", "The distance to the next band is the least at one k-point, among the states within 0.1 eV of the edge.", "The masses are averaged over magnetic domains.", "The moments are held in their order, which a real crystal may have lost at 300 K. Another order, even of nearly the same energy, can halve or double a heavy mass.", "Values are capped at 50 mₑ. A heavier mass is only rough, and the interpolation's noise can make it far too light.", "These masses can depend strongly on the U, and with the same U two codes differed by a quarter in one of our tests. Real carriers in such a crystal may hop as small polarons, which are left out.", "The remaining notes are on the crystal's structure and ground state.", "In our tests on oxides of divalent Mn or Ni, the gap in r²SCAN with a U was mostly too narrow, by up to 1.8 eV.", "r²SCAN+U can choose the wrong magnetic order, or give one to a crystal that really has none."], "caution": "Some of these results are doubtful; see the notes after them.", "values": {"electron_mass_mₑ": 11, "electron_masses_by_direction_mₑ": {"in the ab plane": 8.8, "along c": 19}, "electron_density_of_states_mass_mₑ": 10, "effective_density_of_conduction_states_at_300_K_per_cm3": 7.9e+20, "distance_to_the_next_conduction_band_of_its_spin_eV": 0.0, "hole_mass_mₑ": 12, "hole_masses_by_direction_mₑ": {"in the ab plane": 8.3, "along c": "over 50"}, "hole_density_of_states_mass_mₑ": 9.9, "effective_density_of_valence_states_at_300_K_per_cm3": 7.9e+20, "distance_to_the_next_valence_band_of_its_spin_eV": 0.0}, "structure": {"cell": {"a": 5.277, "c": 22.092}, "sites": [["Ba", "3a", 0, 0, 0], ["Mn", "3b", 0, 0, 0.5], ["Mo", "6c", 0, 0, 0.243], ["O", "6c", 0, 0, 0.3227], ["O", "18f", 0.0015, 0.3263, 0.2228]], "relaxed_in": "r²SCAN+U (U = 1.7 eV on Mn and 2.7 eV on Mo)", "starting_structure": "a calculated one from the Alexandria database"}, "ground_state": {"method": "r²SCAN+U", "program": "dft", "energy_above_hull_meV_per_atom": 81, "magnetic_order": "antiferromagnetic"}, "notes_on_the_results": {"notes": ["Holes: 8.27 mₑ in the ab plane and 95 along c, with a harmonic mean of 11.9. Their density-of-states mass, with all bands and valleys, is 9.94 mₑ. At the edge's own wavevector, the next band of its spin lies 0.11 eV lower. Among the states within 0.1 eV of the edge, that vertical distance falls to zero.", "The magnetic cell is twice as large as the crystal's primitive cell. That folds the bands, so the next band can be the same one, brought from another wavevector."], "on_the_method": {"known_error": "We have no test on magnets or on bands as narrow as its electrons' and holes', whose masses depend strongly on the functional and the U, and whose real carriers often hop as small polarons."}}, "run_times": {"this_property": ["r²SCAN+U single point with band energies, 5 runs (24 atoms, 128 k-points, spin-polarised): from 17 s (bands at 7 k-points) to 77 s (bands at 320 k-points) on 16 vCPUs (AMD EPYC), summing to 4.7 min.", "BoltzTraP2, band interpolation and Boltzmann transport (24 atoms, 20 bands, 357 irreducible k-points): 14 s on 4 vCPUs (Intel Xeon).", "Together these used 76 vCPU-minutes."]}}